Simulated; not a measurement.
{"formula": "Bi2(CO3)3", "space_group": "I2_13", "property": "effective masses", "method": {"name": "r²SCAN without spin–orbit coupling or phonons, as the bare bands' conductivity masses, averaged over each edge's carriers at 300 K", "program": "The DFT code and BoltzTraP2 26.3.1", "known_error": "Without spin–orbit coupling, masses in compounds of Tl, Pb, Bi, Po or At can be far off, and in our tests on two lead chalcogenides were about four times the measured ones or more."}, "notes": ["The distance to the next band is the least at one k-point, among the states within 0.1 eV of the edge.", "Spin–orbit coupling on its heavy atoms can change the masses markedly.", "Coordinates of k are in the reciprocal axes of the conventional cell.", "The remaining notes are on the crystal's structure and ground state.", "With spin–orbit coupling a gap in r²SCAN is usually too narrow, so it needn't be nearer the real one than the gap without."], "structure": {"cell": {"a": 9.42}, "sites": [["Bi", "8a", 0.0311, 0.0311, 0.0311], ["C", "12b", 0.3332, 0, 0.25], ["O", "12b", 0.4684, 0, 0.25], ["O", "24c", 0.0006, 0.1307, 0.2668]], "relaxed_in": "r²SCAN", "starting_structure": "a guess, made by putting other elements into another crystal's structure, and relaxing or resizing it with learned potentials"}, "values": {"electron_mass_mₑ": 1.9, "electron_density_of_states_mass_mₑ": 3.9, "effective_density_of_conduction_states_at_300_K_per_cm3": 1.9e+20, "conduction_bottom_at": "near k = (0.87, 0.1, 0.08)", "distance_to_the_next_conduction_band_eV": 0.0, "hole_mass_mₑ": 2.1, "hole_density_of_states_mass_mₑ": 2.2, "effective_density_of_valence_states_at_300_K_per_cm3": 8.1e+19, "valence_top_at": "H", "distance_to_the_next_valence_band_eV": 0.03}, "ground_state": {"method": "r²SCAN", "program": "dft", "energy_above_hull_meV_per_atom": 0, "magnetic_order": "none"}, "notes_on_the_results": {"notes": ["The remaining notes are on the crystal's structure and ground state.", "Without spin–orbit coupling, a wide gap in r²SCAN of an oxide of Bi is typically within about 10% of the measured edge of absorption."]}, "run_times": {"this_property": ["r²SCAN single point with band energies, 3 runs (28 atoms, 3×3×3 k-mesh): from 13 s (bands at 1 k-point) to 23 s (bands at 11 k-points) on 4 vCPUs (AMD EPYC), summing to 57 s.", "r²SCAN single point with band energies, 4 runs (28 atoms, 3×3×3 k-mesh): from 26 s (bands at 74 k-points) to 74 s (bands at 320 k-points) on 16 vCPUs (AMD EPYC), summing to 3.5 min.", "BoltzTraP2, band interpolation and Boltzmann transport (28 atoms, 7 bands, 292 irreducible k-points): 8 s on 4 vCPUs (AMD EPYC).", "Together these used 60 vCPU-minutes."]}}